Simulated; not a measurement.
{"material": "amorphous Ta₆₁Bi₃₉ oxide", "nominal_atomic_percent": {"Bi": 12.54, "O": 67.85, "Ta": 19.61}, "how_its_cells_were_made": "The learned potential PET-MAD-S 1.6 cooled 6 melts of about 100 atoms (starting temperature 4300 to 4400 K) at 96 to 98 K/ps, with its pressure corrected to DFT's, to 45% of their starting temperature, and then to 300 K in a few ps. VASP, in r²SCAN+rVV10 without spin, then relaxed each glass's atoms and volume at 0 K. Springs kept the hot anions from pairing. So fast a quench leaves more disorder than a real glass has, and the composition may really crystallise or unmix.", "cell": "Number 2 of 6. One cell's values scatter about the glass's.", "atoms_in_the_cell": {"Bi": 13, "O": 67, "Ta": 19}, "structure": {"method": "A learned potential's quench, last relaxed in r²SCAN+rVV10 by our DFT code.", "cubic_cell_side_angstrom": 11.381, "positions_angstrom": {"Bi": [[9.77, 0.02, 8.47], [4.38, 7.7, 0.15], [1.34, 3.1, 3.47], [1.66, 8.5, 6.84], [10.79, 4.85, 5.94], [6.47, 8.11, 8.12], [8.31, 3.86, 2.25], [10.84, 9.75, 3.56], [4.61, 10.88, 6.51], [8.1, 10.41, 0.58], [6.8, 5.28, 5.86], [1.61, 6.71, 3.04], [0.98, 9.82, 10.8]], "O": [[0.64, 5.08, 4.15], [2.55, 2.26, 6.91], [5.3, 1.97, 7.17], [3.06, 9.96, 10.37], [11.23, 8.78, 5.49], [1.58, 9.38, 3.08], [10.43, 7.36, 7.74], [7.59, 3.66, 7.12], [3.7, 0.65, 8.81], [5.97, 9.48, 5.38], [9.67, 0.4, 1.06], [10.77, 2.28, 2.81], [4.49, 4.6, 4.86], [7.14, 2.23, 1.64], [2.04, 10.65, 6.51], [6.8, 0.42, 5.67], [9.29, 8.88, 1.35], [4.5, 3.0, 1.11], [1.47, 2.78, 1.12], [10.62, 7.55, 10.86], [6.17, 6.98, 0.89], [9.11, 1.47, 6.33], [7.82, 7.09, 6.66], [0.23, 1.09, 7.74], [1.07, 5.74, 6.92], [1.43, 4.8, 10.7], [8.07, 7.59, 9.49], [3.05, 4.74, 2.26], [8.4, 6.53, 2.52], [11.34, 5.64, 1.31], [3.06, 4.6, 8.34], [3.76, 0.21, 1.76], [9.22, 10.02, 10.21], [5.59, 10.39, 8.45], [6.36, 4.91, 2.81], [3.96, 8.69, 6.62], [5.56, 5.93, 7.47], [8.77, 0.3, 3.77], [9.76, 6.49, 5.12], [5.62, 9.42, 11.01], [0.08, 9.59, 8.93], [5.53, 0.75, 11.21], [2.33, 1.0, 4.36], [9.14, 5.55, 0.16], [10.89, 5.06, 9.17], [3.88, 10.03, 4.12], [5.93, 7.04, 4.61], [11.18, 0.19, 4.99], [8.7, 3.23, 4.27], [8.69, 9.3, 4.85], [5.17, 7.11, 9.64], [5.37, 3.59, 9.13], [3.07, 2.7, 10.15], [4.93, 2.25, 3.44], [2.61, 7.45, 4.89], [7.72, 1.1, 8.66], [1.92, 7.22, 9.17], [9.01, 9.45, 7.63], [4.45, 7.64, 2.78], [11.0, 7.6, 2.8], [6.27, 11.34, 2.81], [0.48, 0.51, 10.72], [0.16, 2.61, 5.33], [7.01, 8.95, 2.89], [0.97, 0.24, 2.03], [10.39, 2.96, 0.02], [3.97, 5.3, 10.93]], "Ta": [[9.85, 7.07, 1.35], [5.48, 1.34, 1.72], [2.92, 3.74, 0.28], [11.24, 1.36, 0.91], [9.81, 1.65, 4.57], [4.69, 5.28, 9.08], [1.2, 0.96, 6.24], [7.23, 10.5, 4.27], [4.73, 10.82, 10.1], [4.37, 8.25, 4.67], [3.81, 2.42, 8.3], [10.78, 4.73, 11.06], [7.27, 1.84, 7.07], [1.37, 5.57, 8.78], [9.46, 8.05, 6.14], [4.66, 4.09, 3.16], [9.77, 8.28, 9.3], [2.57, 11.04, 3.07], [6.55, 7.16, 2.71]]}}, "density": {"method": "The volume that VASP's r²SCAN+rVV10 gave after the learned potential's quench.", "known_error": "It was 4% from the measured density (root mean square) in 45 oxide glasses and dense films.", "g_per_cm3": 8.14}, "thermal_conductivity": {"method": "Calculated by the harmonic theory of Allen and Feldman, in r²SCAN+rVV10 without spin, by our plane-wave PAW DFT code. That relaxed the cell's atoms again at its volume, to 0.003 eV/Å, and found its force constants by perturbation theory, at 500 eV and Γ. They were interpolated to 4×4×4 wavevectors, with the long-ranged forces of the Born charges. A mode's diffusivity sums its couplings to the others by the heat flux, and we gave that sum's delta function a Gaussian's standard deviation of 0.98 meV, which is four spacings of the lower half of the modes. The modes have Bose–Einstein statistics, and the structure is frozen at every temperature. Anharmonicity, the long free paths of sound waves, any electrons' heat and a film's interfaces are left out.", "known_error": "It usually reads low, and it failed its check on films. For about 55 bulk oxide glasses at room temperature, it gave a median 0.8 of the measured value, and 0.65 to 1.1 for eight in ten. About a quarter of those were measured as diffusivities, which we multiplied by our own heat capacities. For 19 oxide and nitride films the median was 0.8 too, but that range was 0.5 to 1.6, and it predicted the changes between one laboratory's films no better than assuming none. In–Zn and In–Ga–Zn oxides read 0.45 to 0.75, and no oxide of Hf or Zr could be checked. Other temperatures are nearly unchecked, and the cold values can be much lower still, as Si₃N₄'s was at 100 K.", "at_300_k_w_per_m_k": 0.562, "along_x_y_and_z_at_300_k_w_per_m_k": [0.581, 0.596, 0.511], "by_temperature_w_per_m_k": {"100 K": 0.293, "150 K": 0.392, "200 K": 0.467, "250 K": 0.522, "300 K": 0.562, "400 K": 0.614, "500 K": 0.643, "600 K": 0.66}}, "dielectric_response": {"method": "Perturbation theory in r²SCAN+rVV10 by our DFT code, on a shifted 2×2×2 mesh, with the ions' part from the harmonic modes at Γ. One soft mode can dominate that part in a cell.", "known_error": "These weren't themselves checked against measurements. In 356 oxide cells both constants were a median 2% above those of a method in VASP, whose static constant erred by about 25% against measured oxides. That one was 1.6 to 1.8 times too high for five of nine films with much La or Zr, and only 0.4 to 0.6 of the four highest measured constants, those of Nb₂O₅, SrTa₂O₆, LaLuO₃ and a bismuth borate.", "electronic_dielectric_constant": 4.67, "static_dielectric_constant": 27.4, "mean_born_charges_e": {"Bi": 4.4, "O": -2.58, "Ta": 6.09}}, "run_times": ["r²SCAN+rVV10 relaxation, perturbation theory with a field and Allen–Feldman sums in our DFT code (99 atoms): 631 s on 16 vCPUs (AMD EPYC)."]}